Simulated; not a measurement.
{"formula": "K2SnCl4F2", "space_group": "C2/m", "property": "Bader charges", "method": {"name": "r²SCAN+rVV10, with Bader's analysis of the density", "program": "our DFT code", "known_error": "In our tests on over 100 crystals, our DFT code's and VASP's mean charges of an element differed by 0.01 e in the median, and by about 0.3 e at most, in perchlorates, where our DFT code's match a calculation with all the electrons."}, "notes": ["A Bader charge is not an oxidation state: in a salt it's usually smaller, and in an alloy it also counts how the atoms share the space.", "Our own script averages the atoms' charges, and gives any maximum of the density on a bond between two like atoms of a non-metal or metalloid to those atoms.", "The values leave out spin–orbit coupling.", "The remaining notes are on the crystal's structure and ground state.", "The gap of a halide in r²SCAN+rVV10 is typically 25 to 35% too narrow, by our tests."], "caution": "The crystal's structure or ground state is in some doubt; see the notes after the results.", "values": {"mean_charges_e": {"K": 0.89, "Sn": 2.38, "Cl": -0.65, "F": -0.77}, "mean_basin_volumes_Å3": {"K": 20.6, "Sn": 11.1, "Cl": 31.5, "F": 17.2}}, "structure": {"cell": {"a": 8.99, "b": 9.713, "c": 6.525, "beta": 131.46}, "sites": [["K", "4g", 0, 0.2096, 0], ["Sn", "2c", 0, 0, 0.5], ["Cl", "4h", 0, 0.2507, 0.5], ["Cl", "4i", 0.2971, 0, 0.9802], ["F", "4i", 0.1494, 0, 0.3732]], "relaxed_in": "r²SCAN+rVV10", "starting_structure": "a calculated one, made by putting other elements into a structure from the Materials Project or the Crystallography Open Database and relaxing it with the learned potential PET-OMat"}, "ground_state": {"method": "r²SCAN+rVV10", "program": "our DFT code", "energy_above_hull_meV_per_atom": 16, "magnetic_order": "none"}, "notes_on_the_results": {"notes": ["The remaining notes are on the crystal's structure and ground state.", "The crystal's relaxation moved far from the starting structure."]}, "run_times": {"this_property": ["Our DFT code, r²SCAN+rVV10 single point with Bader charges (9 atoms, 192 k-points): 34 s on 4 vCPUs (Intel Xeon)."]}}